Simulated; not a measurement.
{"material": "amorphous SiO₂/largely crystalline HfO₂ with an oxide layer of 50% Ce and 50% Zr", "family": "dipole layers between amorphous silica and largely crystalline hafnia", "design": {"dopant": "Ce", "codopant": "Zr", "share": 50}, "added_cations_1e14_per_cm2": {"Ce": 3.63, "Zr": 3.63}, "method": "Learned potentials made this structure. NEP89 quenched the two films, and PET-MAD relaxed them, and then, with every mass set to 25 u, melted the middle of the stack at 5000 K, held it at 3200 K for 4.5 ps, cooled it to 1400 K in 9 ps and then to 100 K, and relaxed it. r²SCAN at 500 eV (PAW, Γ point, dipole correction) then relaxed it for up to 12 steps, towards 0.12 eV/Å. Atoms tagged 0 stayed where the potentials put them, and those tagged 2 moved as one body. The undoped stacks' and crystalline oxides' values were calculated beforehand in the DFT code, with the same PAW files. A threshold shift is the vacuum step of a blank, which is the same stack with a layer of HfO₂, less this stack's.", "check_against_measurements": "This method missed its check: for six elements, differences between mean shifts were 0.32 V off, where 0.25 was allowed and predicting no change gives 0.44. That supports a large change's direction, and not its size. The other quantities are unchecked. No measured shift was compared for Ce. No measured shift was compared for Zr.", "limits": "There is no silicon channel, gate metal or fixed charge, and the layer was put at the interface by hand. The potentials have no explicit long-range electrostatics. PET-MAD's energies favour large dipoles more than r²SCAN's do, so it probably exaggerates differences between layers. The slab's free faces can set its gap. The melt's height is fixed by an assumed volume for each oxide, which the added thickness mostly repeats.", "note": "This is one small glass. Its step scatters from glass to glass by 0.6 to 1.2 V, depending on the layer, so only the mean of many is a prediction. A state's shares are as the DFT code divides it among the atoms, and another division would give other shares.", "zero_of_the_shifts": "The blank only adds HfO₂ to HfO₂, which should shift nothing, yet its vacuum step lies 0.26 ± 0.05 V from that of the stack with no layer, for an unknown cause. So the zero of these shifts is unsure by about that much, and those from the blank were mostly more negative than the measured ones.", "threshold_shift_of_all_cells_V": {"mean": -0.404, "standard_error": 0.06, "cells": 124, "mean_from_the_stack_with_no_layer": -0.144}, "r2SCAN": {"vacuum_step_hafnia_less_silica_eV": -0.688, "slab_gap_eV": 0.654, "highest_filled_state_shares": {"O": 0.94, "Si": 0.0, "Hf": 0.06, "Zr": 0.0, "Ce": 0.0}, "lowest_empty_state_shares": {"O": 0.03, "Si": 0.0, "Hf": 0.0, "Zr": 0.0, "Ce": 0.96}, "threshold_shift_V": -0.542, "largest_force_left_eV_per_angstrom": 1.768, "dopants": {"Ce": {"effective_coordination_number": 5.62, "oxygen_bond_angstrom": 2.263, "share_of_its_oxygens_on_Si": 0.33, "share_of_its_oxygens_on_Hf": 0.39}, "Zr": {"effective_coordination_number": 4.99, "oxygen_bond_angstrom": 2.07, "share_of_its_oxygens_on_Si": 0.21, "share_of_its_oxygens_on_Hf": 0.63}}, "Si_O_Si_bridges": 42, "oxygens_on_one_Si": 13, "O_O_bonds": 0}, "structure_from_the_learned_potentials": {"cell_angstrom": [10.5, 10.5, 30.0], "elements": "O Si O O Si Si O O O O O Si O Si O Si O O Si O O O O Si Si O Si O Si O Si O O O Si Si O O Si O O O Si O Si O Si Si Si O O O Si Si O O O Si O O O O O O O Si O O O O O O O O O Hf Hf O O O O O O O O Hf O O O O O O O Hf O O O O O O Hf Hf O O O O Hf O Hf Hf O O O Hf Hf O O O O Hf O O O Hf O Hf O O O Hf Hf Hf O Hf O Hf O Hf Hf Hf Hf O O Hf O Zr O O O O O O O O O Ce Zr O Ce O Ce O O Zr Ce Zr O O", "tags": "100000110010011000101101101111001010101110010001001100001110001000001010212211122222122112221212211112211111122111121221112122222222221111221111111111111111111111111111", "positions_angstrom": [[8.333, 9.528, 9.911], [5.124, 1.172, 6.514], [5.323, 3.706, 8.852], [8.865, 1.651, 6.217], [7.66, 2.62, 6.736], [10.136, 1.412, 7.187], [5.111, 5.416, 17.46], [3.99, 0.364, 10.525], [8.237, 4.099, 6.484], [4.528, 6.225, 8.858], [2.076, 0.421, 12.672], [8.641, 9.618, 8.344], [7.549, 8.554, 5.493], [3.134, 1.659, 13.077], [2.173, 7.715, 14.262], [0.167, 6.698, 8.878], [8.772, 8.165, 7.642], [3.753, 8.69, 9.319], [2.961, 9.995, 9.648], [9.89, 0.076, 8.066], [0.684, 3.829, 10.522], [4.695, 1.177, 12.816], [0.75, 8.021, 8.082], [9.513, 7.013, 11.824], [1.039, 0.17, 11.377], [2.434, 0.303, 8.378], [7.243, 8.806, 10.869], [8.117, 7.891, 11.856], [2.102, 4.076, 11.29], [3.237, 4.471, 10.214], [5.025, 7.752, 8.903], [9.002, 6.321, 5.674], [6.119, 1.811, 10.596], [10.246, 2.674, 8.216], [6.434, 1.689, 19.476], [6.013, 2.256, 9.049], [10.194, 10.192, 12.101], [3.163, 4.462, 7.455], [10.373, 2.535, 9.948], [2.742, 2.768, 11.987], [6.399, 9.977, 11.678], [3.552, 1.296, 6.134], [1.809, 5.321, 7.153], [2.887, 2.063, 14.57], [9.44, 5.14, 6.702], [1.423, 5.681, 8.706], [2.34, 0.419, 6.768], [8.75, 4.838, 13.53], [8.935, 7.883, 6.034], [7.305, 10.165, 7.62], [1.742, 9.468, 10.57], [5.473, 3.07, 18.834], [4.047, 4.688, 8.847], [1.264, 8.144, 6.533], [5.156, 1.198, 8.152], [0.493, 4.634, 6.432], [6.187, 7.942, 10.013], [5.288, 0.671, 11.41], [9.124, 2.15, 10.909], [9.471, 5.82, 8.18], [0.996, 1.225, 6.363], [10.416, 8.448, 5.629], [8.964, 3.221, 13.696], [2.024, 6.709, 6.286], [6.22, 2.295, 6.024], [6.49, 9.203, 6.571], [7.465, 2.416, 8.34], [5.609, 8.139, 7.427], [10.217, 7.113, 10.359], [2.268, 9.375, 6.246], [0.955, 1.348, 10.3], [5.518, 10.246, 5.837], [4.391, 5.125, 24.457], [9.796, 5.441, 14.66], [6.875, 10.374, 22.69], [8.35, 3.375, 24.077], [9.576, 6.945, 20.372], [7.268, 5.239, 13.962], [8.285, 8.433, 20.054], [1.625, 3.371, 22.691], [4.393, 8.623, 24.454], [6.872, 3.376, 22.694], [9.598, 3.383, 22.489], [4.393, 1.624, 24.454], [0.253, 1.737, 16.992], [5.76, 5.125, 22.984], [4.35, 10.376, 22.497], [5.561, 7.162, 15.454], [8.413, 5.316, 19.916], [1.625, 6.871, 22.693], [1.951, 1.619, 24.504], [9.645, 1.627, 24.443], [7.558, 0.379, 19.803], [0.512, 5.122, 22.976], [0.157, 3.731, 18.734], [7.205, 8.626, 24.505], [1.95, 5.119, 24.506], [5.357, 8.597, 20.781], [6.237, 6.858, 19.185], [5.624, 1.822, 20.907], [3.937, 10.392, 17.412], [0.515, 8.62, 22.974], [4.347, 6.877, 22.499], [2.576, 2.266, 20.249], [0.241, 8.648, 20.852], [3.168, 1.746, 17.183], [6.525, 9.036, 19.134], [2.714, 8.726, 16.752], [6.225, 5.192, 15.64], [0.515, 1.621, 22.973], [7.206, 1.624, 24.504], [7.681, 10.138, 14.571], [2.224, 10.362, 18.662], [9.425, 10.243, 20.382], [4.174, 3.33, 20.433], [1.951, 8.623, 24.505], [4.942, 3.826, 15.215], [6.874, 6.874, 22.695], [1.628, 10.372, 22.688], [1.676, 5.296, 19.205], [8.278, 2.091, 16.248], [0.365, 6.903, 18.733], [9.644, 5.127, 24.45], [9.459, 3.504, 20.318], [9.645, 8.623, 24.445], [8.351, 6.873, 24.078], [4.345, 3.38, 22.499], [9.598, 6.876, 22.489], [7.203, 5.124, 24.507], [3.096, 3.37, 24.083], [8.351, 10.373, 24.075], [5.762, 1.624, 22.983], [9.601, 10.375, 22.489], [3.098, 10.371, 24.08], [10.316, 1.617, 20.6], [6.689, 4.835, 18.811], [7.519, 9.277, 17.218], [4.567, 6.757, 20.338], [3.097, 6.87, 24.083], [5.763, 8.625, 22.982], [3.958, 7.018, 16.875], [5.612, 5.011, 20.795], [0.325, 5.172, 20.852], [1.119, 8.746, 18.013], [9.112, 5.455, 12.077], [1.32, 5.842, 14.241], [10.13, 10.045, 18.54], [7.668, 4.769, 17.016], [3.106, 5.126, 20.569], [1.212, 3.993, 15.375], [0.135, 8.932, 16.245], [5.09, 8.643, 17.677], [5.544, 0.498, 18.604], [10.17, 0.623, 14.495], [7.743, 2.84, 19.45], [0.924, 9.255, 14.16], [1.629, 1.921, 18.546], [10.486, 7.455, 13.035], [9.136, 0.186, 16.488], [3.069, 6.942, 18.801], [9.756, 3.536, 16.246], [2.56, 3.952, 18.044], [4.82, 10.334, 15.62], [3.156, 3.5, 16.004], [8.727, 1.173, 12.964], [6.302, 9.118, 15.611], [1.878, 5.14, 12.495], [2.866, 5.754, 15.76]]}, "structure_after_r2SCAN": {"cell_angstrom": [10.5, 10.5, 30.0], "elements": "O Si O O Si Si O O O O O Si O Si O Si O O Si O O O O Si Si O Si O Si O Si O O O Si Si O O Si O O O Si O Si O Si Si Si O O O Si Si O O O Si O O O O O O O Si O O O O O O O O O Hf Hf O O O O O O O O Hf O O O O O O O Hf O O O O O O Hf Hf O O O O Hf O Hf Hf O O O Hf Hf O O O O Hf O O O Hf O Hf O O O Hf Hf Hf O Hf O Hf O Hf Hf Hf Hf O O Hf O Zr O O O O O O O O O Ce Zr O Ce O Ce O O Zr Ce Zr O O", "tags": "100000110010011000101101101111001010101110010001001100001110001000001010212211122222122112221212211112211111122111121221112122222222221111221111111111111111111111111111", "positions_angstrom": [[8.272, 9.598, 9.908], [5.124, 1.172, 6.514], [5.323, 3.706, 8.852], [8.865, 1.651, 6.217], [7.66, 2.62, 6.736], [10.136, 1.412, 7.187], [4.47, 5.918, 16.962], [3.919, 0.422, 10.498], [8.237, 4.099, 6.484], [4.528, 6.225, 8.858], [2.028, 0.446, 12.65], [8.641, 9.618, 8.344], [7.549, 8.554, 5.493], [3.021, 1.729, 13.112], [2.181, 7.597, 14.458], [0.167, 6.698, 8.878], [8.772, 8.165, 7.642], [3.753, 8.69, 9.319], [2.938, 9.983, 9.64], [9.89, 0.076, 8.066], [0.644, 3.887, 10.487], [4.594, 1.35, 12.743], [0.75, 8.021, 8.082], [9.455, 7.14, 11.767], [1.005, 0.192, 11.348], [2.434, 0.303, 8.378], [7.175, 8.871, 10.852], [8.078, 8.034, 11.883], [2.036, 4.19, 11.295], [3.23, 4.426, 10.216], [5.025, 7.752, 8.903], [9.002, 6.321, 5.674], [6.117, 1.818, 10.597], [10.246, 2.674, 8.216], [5.914, 2.149, 18.861], [6.013, 2.256, 9.049], [10.137, 10.241, 12.03], [3.163, 4.462, 7.455], [10.387, 2.577, 9.909], [2.532, 2.91, 12.151], [6.259, 9.998, 11.639], [3.552, 1.296, 6.134], [1.809, 5.321, 7.153], [2.768, 1.904, 14.664], [9.44, 5.14, 6.702], [1.423, 5.681, 8.706], [2.34, 0.419, 6.768], [8.362, 4.972, 13.288], [8.935, 7.883, 6.034], [7.305, 10.165, 7.62], [1.713, 9.479, 10.561], [4.93, 3.478, 18.19], [4.047, 4.688, 8.847], [1.264, 8.144, 6.533], [5.156, 1.198, 8.152], [0.493, 4.634, 6.432], [6.19, 7.93, 10.007], [5.194, 0.738, 11.391], [9.09, 2.192, 10.797], [9.471, 5.82, 8.18], [0.996, 1.225, 6.363], [10.416, 8.448, 5.629], [8.572, 3.364, 13.425], [2.024, 6.709, 6.286], [6.22, 2.295, 6.024], [6.49, 9.203, 6.571], [7.465, 2.416, 8.34], [5.609, 8.139, 7.427], [10.188, 7.218, 10.322], [2.268, 9.375, 6.246], [0.95, 1.39, 10.296], [5.518, 10.246, 5.837], [3.842, 5.594, 23.849], [9.366, 5.593, 14.461], [6.326, 10.842, 22.082], [7.801, 3.843, 23.469], [9.01, 7.355, 19.797], [6.848, 5.378, 13.584], [7.772, 8.924, 19.533], [1.076, 3.84, 22.083], [3.844, 9.092, 23.846], [6.323, 3.844, 22.086], [9.048, 3.851, 21.881], [3.844, 2.093, 23.846], [-0.215, 2.177, 16.824], [5.211, 5.594, 22.376], [3.801, 10.845, 21.889], [5.022, 7.435, 14.866], [7.808, 5.755, 19.453], [1.076, 7.34, 22.085], [1.402, 2.088, 23.896], [9.096, 2.095, 23.835], [7.11, 0.852, 19.15], [-0.037, 5.59, 22.368], [-0.552, 4.462, 18.054], [6.656, 9.094, 23.897], [1.401, 5.587, 23.898], [4.81, 9.054, 20.202], [5.755, 7.306, 18.674], [5.095, 2.279, 20.272], [3.562, 10.787, 16.776], [-0.034, 9.089, 22.366], [3.798, 7.345, 21.891], [2.137, 2.34, 20.042], [-0.248, 9.065, 20.24], [2.559, 1.944, 17.057], [5.984, 9.425, 18.591], [2.151, 9.336, 16.157], [5.586, 5.497, 15.142], [-0.034, 2.089, 22.365], [6.657, 2.092, 23.896], [7.477, 10.302, 14.193], [2.086, 10.453, 18.444], [8.879, 10.673, 19.859], [3.492, 3.75, 19.757], [1.402, 9.091, 23.897], [4.005, 4.421, 14.757], [6.325, 7.342, 22.087], [1.079, 10.84, 22.08], [1.15, 5.756, 18.458], [7.802, 2.21, 15.878], [-0.287, 7.33, 18.182], [9.095, 5.595, 23.842], [8.929, 4.02, 19.721], [9.096, 9.091, 23.837], [7.802, 7.341, 23.47], [3.796, 3.848, 21.891], [9.049, 7.344, 21.881], [6.654, 5.592, 23.899], [2.547, 3.839, 23.475], [7.802, 10.841, 23.467], [5.213, 2.092, 22.375], [9.052, 10.843, 21.881], [2.548, 10.839, 23.472], [9.842, 2.1, 19.983], [6.104, 5.279, 18.304], [7.103, 9.453, 16.769], [3.995, 7.22, 19.743], [2.548, 7.339, 23.475], [5.214, 9.093, 22.374], [3.251, 7.428, 16.17], [4.999, 5.436, 20.17], [-0.18, 5.633, 20.23], [0.818, 9.029, 17.793], [8.962, 5.599, 11.918], [0.952, 5.914, 14.126], [10.008, 10.582, 18.189], [7.03, 5.068, 16.496], [2.531, 5.646, 19.913], [0.874, 3.999, 14.846], [-0.315, 9.094, 15.973], [4.503, 8.919, 17.129], [5.119, 0.898, 17.956], [9.999, 0.767, 14.345], [7.222, 3.313, 18.863], [0.831, 9.377, 14.212], [1.101, 1.758, 18.51], [10.446, 7.563, 12.991], [8.764, 0.414, 16.203], [2.397, 7.595, 18.251], [9.199, 3.787, 16.007], [2.116, 4.021, 18.02], [4.591, 10.54, 15.07], [2.524, 3.649, 15.92], [8.593, 1.254, 12.758], [5.989, 9.273, 15.126], [1.733, 5.369, 12.364], [1.671, 5.957, 16.328]]}, "run_times": ["melt and quench of 2 cells with the learned potential PET-MAD, 64 runs (168 atoms): 3,961 to 6,236 s each on 4 vCPUs (AMD EPYC, Intel Xeon).", "r²SCAN relaxation, 126 runs (168 atoms): 419 to 7,261 s each on 16 vCPUs (AMD EPYC, Intel Xeon).", "HSE06 single point, 4 runs (168 atoms): 572 to 2,660 s each on 16 vCPUs (AMD EPYC, Intel Xeon).", "r²SCAN relaxation, with no result as it passed its time limit: 21,604 s on 16 vCPUs (AMD EPYC)."]}